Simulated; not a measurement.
{"formula": "BaCaAs2", "space_group": "P-62m", "property": "electric field gradients and quadrupole couplings", "method": {"name": "r²SCAN+rVV10", "program": "dft", "known_error": "In our tests on 74 crystals, 83 quadrupole couplings of various elements lay typically 10% from the measured ones, and within 25% four times in five, though small ones can be far off."}, "notes": ["The gradients are for atoms at rest. Vzz is the tensor's principal value of largest size. A coupling is the size of eQVzz/h, for the isotope's tabulated quadrupole moment Q (Stone, IAEA, INDC(NDS)-0833, 2021). A site's number counts its element's sites in the structure's order."], "caution": "The crystal's structure or ground state is in some doubt; see the notes after the results.", "structure": {"cell": {"a": 8.212, "c": 6.367}, "sites": [["Ba", "3f", 0.3598, 0, 0], ["Ca", "3g", 0.6858, 0, 0.5], ["As", "2e", 0, 0, 0.2081], ["As", "4h", "1/3", "2/3", 0.3069]], "relaxed_in": "r²SCAN+rVV10", "starting_structure": "a calculated one from the Open Quantum Materials Database"}, "values": {"sites": {"Ba": {"Vzz_1e21_V_per_m2": -5.38, "asymmetry": 0.1, "isotope": "137Ba", "quadrupole_coupling_size_MHz": 30.7, "highest_NQR_line_MHz": 15.4}, "Ca": {"Vzz_1e21_V_per_m2": -1.07, "asymmetry": 0.61, "isotope": "43Ca", "quadrupole_coupling_size_MHz": 1.06, "highest_NQR_line_MHz": 0.218}, "As1": {"Vzz_1e21_V_per_m2": 35.3, "asymmetry": 0.0, "Vzz_axis": "along c (towards a neighbouring As)", "isotope": "75As", "quadrupole_coupling_size_MHz": 265, "highest_NQR_line_MHz": 133}, "As2": {"Vzz_1e21_V_per_m2": 28.9, "asymmetry": 0.0, "Vzz_axis": "along c (towards a neighbouring As)", "isotope": "75As", "quadrupole_coupling_size_MHz": 217, "highest_NQR_line_MHz": 109}}}, "ground_state": {"method": "r²SCAN+rVV10", "program": "dft", "energy_above_hull_meV_per_atom": 36, "magnetic_order": "none"}, "notes_on_the_results": {"notes": ["By Löwdin's projections, As1's p orbital along the axis of Vzz holds 0.93 electrons, and the two across it 1.48 each on average; As2's p orbital along the axis of Vzz holds 0.96 electrons, and the two across it 1.48 each on average. These counts move charge from anions to cations, so they compare only between sites with like neighbours, and to about 0.03 electron. In our tests such counts followed large changes of a gradient, but not always those of about 10%.", "The remaining notes are on the crystal's structure and ground state.", "Another structure of this formula, one from OQMD in space group P-6m2, lies 34 meV per atom below the crystal.", "In r²SCAN+rVV10, a gap as narrow as this crystal's is often half the real one, or less."]}, "run_times": {"this_property": ["r²SCAN+rVV10 single point with electric field gradients (12 atoms, 150 k-points): 32 s on 4 vCPUs (AMD EPYC).", "r²SCAN+rVV10 single point (12 atoms, 150 k-points): 40 s on 4 vCPUs (AMD EPYC).", "Together these used 4.8 vCPU-minutes."]}}